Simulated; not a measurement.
{"formula": "La2AuIn3", "space_group": "Pmm2", "property": "Mössbauer parameters", "of": {"nucleus": "197Au"}, "method": {"name": "r²SCAN", "program": "dft", "known_error": "Those of linear gold(I) were 11 to 38% too small, and those of square-planar gold(III) up to 1.9 mm/s off, most of all where the measured one is near zero. These runs use the DFT code's usual PAW data, as the ground state did."}, "notes": ["The hyperfine field rests on the calculated magnetic order, leaves out its orbital and dipolar parts, which can be as large, and isn't given as a value. It has hardly been tested at this nucleus, and may be several times off.", "Spin–orbit coupling is left out, which can move the gradients at and beside Au and In. In our tests it moved some heavy elements' by next to nothing, and Bi's in Bi₂Se₃ by over half.", "The gradients are those of the magnetic state, whose order, uneven filling of the orbitals or slight distortion can give a site a gradient or an asymmetry that the structure's symmetry forbids.", "The line was fitted to shifts from −1.47 to +2.45 mm/s, so one outside that range may be further off."], "caution": "The crystal's structure or ground state is in some doubt; see the notes after the results.", "values": {"sites": {"Au": {"isomer_shift_mm_per_s": null, "quadrupole_splitting_mm_per_s": 4.29, "Vzz_1e21_V_per_m2": 40.3, "asymmetry": 0.13, "Vzz_axis": "along a", "contact_hyperfine_field_T": null}}}, "structure": {"cell": {"a": 3.932, "b": 4.902, "c": 8.506}, "sites": [["La", "1a", 0, 0, 0], ["La", "1b", 0, 0.5, 0.4787], ["Au", "1c", 0.5, 0, 0.3192], ["In", "1c", 0.5, 0, 0.6472], ["In", "1d", 0.5, 0.5, 0.1603], ["In", "1d", 0.5, 0.5, 0.8218]], "relaxed_in": "r²SCAN", "starting_structure": "a calculated one from the Alexandria database"}, "ground_state": {"method": "r²SCAN", "program": "dft", "energy_above_hull_meV_per_atom": 25, "magnetic_order": "ferromagnetic", "kind_of_order_is_decided_in_this_method": false}, "notes_on_the_results": {"notes": ["The parameters are for atoms at rest. Velocities are for the γ ray of 77.3 keV. The splitting has the sign of eQVzz, for the ground level's tabulated quadrupole moment Q of +547 mb (Stone, IAEA, INDC(NDS)-0833, 2021).", "At Au the isomer shift comes out as +4.09 mm/s.", "At Au the calculation gives a contact hyperfine field of −5.4 T, counted as positive along the crystal's net spin moment.", "By Löwdin's projections in the DFT code, Au's d orbitals hold 9.61 electrons, and dxy + dx²−y² − (dxz + dyz)/2 − dz² is −0.06, with z along the axis of Vzz. These counts move charge from anions to cations, so they compare only between sites with like neighbours, and to about 0.03 electron. A positive imbalance makes Vzz more positive, but uneven p orbitals, which aren't counted, often outweigh it.", "The isomer shift is against a source in Pt, from the density at the nucleus by a straight line that is fitted to the measured shifts of 12 sites. It misses those by nearly a fifth of their range, so the shift isn't given as a value.", "The remaining notes are on the crystal's structure and ground state.", "The magnetic order is undecided, since a rougher run with opposed spins, which are slight within the atomic spheres, ended near or below parallel spins and wasn't followed up. DFT often gives a metal weak moments that the real one lacks, so this one's may not be real."]}, "run_times": {"this_property": ["r²SCAN single point with electric field gradients (6 atoms, 2,352 k-points, spin-polarised): 4.2 min on 16 vCPUs (Intel Xeon).", "r²SCAN single point with electric field gradients on a coarser k-mesh as a check (6 atoms, 1,188 k-points, spin-polarised): 12 min on 4 vCPUs (Intel Xeon).", "r²SCAN single point (6 atoms, 504 k-points, spin-polarised): 2.8 min on 4 vCPUs (AMD EPYC).", "Together these used 2.1 vCPU-hours."]}}